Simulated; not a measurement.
{"material": "YH₂ on 4H-SiC(0001)", "family": "contacts to silicon carbide", "design": {"semiconductor": "4H-SiC", "face": "(0001)", "contact": "YH2"}, "name": "YH₂ on 4H-SiC(0001)", "semiconductor": "4H-SiC", "semiconductor_face": "(0001)", "contact": "YH2", "contact_structure": "relaxed from COD 9009050", "contact_space_group": "Fm-3m", "spin": "none, so any magnetic order is left out", "terminating_element": null, "segregated_element": null, "method": "Periodic cells of alternating semiconductor and contact, each with two interfaces and its own orientation of the contact, which takes the strain. The learned potential PET-MAD chose each cell's endings and arrangement. Our DFT code then relaxed all but the semiconductor's middle in r²SCAN (PAW, 480 eV). A barrier joins r²SCAN's Fermi level to the bulk's HSE06 band edges through the electrostatic potential in that middle, with spin–orbit coupling in the valence edge. It is the named face's, and the interface energy is the mean of that face's and the opposite one's. The interface energy is against the bulk semiconductor and the strained contact, whose strain energy is the learned potential's, at the chemical potentials given, which are in the middle of any range that is left free, and against the pure element for any added atoms. That with no reservoir has each cell at the potentials that favour it least, of those that the two crystals allow. A relaxation has settled once its forces are under 0.12 eV/Å and the next step promises under 0.03 eV, or once they are under 0.35 eV/Å and two steps have gained under 0.03 eV.", "check_against_measurements": {"summary": "This method failed its comparison with measurements on such contacts. Against 8 published barriers of cleanly laid or reacted contacts on bare 6H-SiC, it was 0.39 eV off (root mean square), and 0.18 eV too high on average. Seven more, on oxygen-covered 3C-SiC, were 0.71 eV too low. Over all 15, the difference between two contacts was 0.51 eV off, which is worse than the 0.41 eV of predicting none, and had the right sign in only 12 of 23 pairs that differ by 0.2 eV or more. Most compounds, and interface energies, are unchecked. The calculated gaps are 0.11 to 0.14 eV under the measured ones in Hara's thesis (Kyoto University). So these values are this method's, and aren't known to be a real contact's.", "properties": {}}, "notes": ["with one cell, the barrier is that of the arrangement found, and another search could give a different one", "on this polar face the barrier is rough, as the potential's slope in the semiconductor's middle is followed in a straight line to the face", "every interface is clean and at 0 K; the search lets the outer 3 to 4 Å of each crystal mix, which for a reactive metal can take up most or all of the contact, as that may be only 11 Å thick", "the search is short and can miss the lowest arrangement, and the barriers have no image lowering or band bending", "the k-mesh is shifted to leave out the zone's centre, so states at a band's very edge aren't sampled; a negative barrier means that the Fermi level lies in the band, and its size is rough", "VASP supplied the band edges' small steps from the k-mesh to the true extrema, and the spin–orbit shift", "the search could add or remove outer atoms, so the element that meets the contact needn't be the one that usually ends this face"], "electron_barrier_eV": 1.06, "hole_barrier_eV": 2.08, "hse06_band_gap_eV": 3.14, "interface_energy_J_per_m2": 1.47, "interface_energy_with_no_reservoir_J_per_m2": 1.95, "values_are": "means over the cells", "cells_without_a_result": 0, "barrier_standard_error_eV": 0.27, "barrier_standard_error_is": "from the 0.27 eV by which such a contact's cells usually scatter", "chemical_potentials_against_the_elements_eV": {"Si": -0.36, "C": -0.36, "Y": -1.22, "H": -0.61}, "cells": [{"contact_face": "(100)", "contact_strains_percent": [2.4, -1.4], "area_angstrom2": 41.0, "formula": "C45H26Si45Y15", "electron_barrier_eV": 1.06, "hole_barrier_eV": 2.08, "interface_energy_J_per_m2": 1.47, "rough_electron_barrier_at_the_opposite_face_eV": 1.76, "k_mesh": [6, 4, 1], "largest_force_eV_per_angstrom": 0.046, "relaxation_settled": true, "thickest_mixed_layer_angstrom": 0.0, "contact_atoms": 41, "contact_atoms_over_3.6_angstrom_from_the_semiconductors": 27, "structure_from_the_learned_potential": {"lattice_angstrom": [[0.0, 5.327, 0.0], [-7.689, -2.664, 0.0], [3.389, -0.872, 35.693]], "species": ["Y", "Y", "Y", "H", "H", "H", "H", "H", "H", "Y", "Y", "Y", "C", "C", "C", "C", "C", "Si", "Si", "Si", "Si", "Si", "C", "C", "C", "C", "C", "Si", "Si", "Si", "Si", "Si", "C", "C", "C", "C", "C", "Si", "Si", "Si", "Si", "Si", "C", "C", "C", "C", "C", "Si", "Si", "Si", "Si", "Si", "C", "C", "C", "C", "C", "Si", "Si", "Si", "Si", "Si", "C", "C", "C", "C", "C", "Si", "Si", "Si", "Si", "Si", "C", "C", "C", "C", "C", "Si", "Si", "Si", "Si", "Si", "C", "C", "C", "C", "C", "Si", "Si", "Si", "Si", "Si", "C", "C", "C", "C", "C", "Si", "Si", "Si", "Si", "Si", "H", "H", "Y", "Y", "Y", "H", "H", "H", "H", "H", "H", "Y", "Y", "Y", "H", "H", "H", "H", "H", "H", "Y", "Y", "Y", "H", "H", "H", "H", "H", "H"], "cartesian_positions_angstrom": [[-7.174, -1.548, -14.936], [-2.062, 3.78, -14.936], [-4.617, 1.144, -14.905], [-0.763, -0.245, -13.655], [-0.783, 2.417, -13.656], [-5.935, -0.173, -13.64], [-3.301, -0.173, -13.641], [-3.313, 2.453, -13.53], [-5.922, 2.45, -13.529], [-4.615, -1.411, -12.347], [-7.303, 1.012, -12.267], [-1.926, 1.013, -12.264], [-0.026, 5.296, -10.473], [-1.519, 2.632, -10.472], [-3.12, -0.003, -10.418], [-6.115, -0.003, -10.418], [-4.617, 2.714, -10.323], [-1.571, 4.399, -9.825], [-7.663, -0.928, -9.825], [-6.124, 1.8, -9.768], [-3.111, 1.8, -9.767], [-4.617, -0.84, -9.666], [-1.541, 4.428, -7.906], [-7.688, -0.899, -7.906], [-6.161, 1.775, -7.872], [-3.069, 1.775, -7.871], [-4.615, -0.876, -7.809], [-0.007, 3.54, -7.266], [-1.532, 0.876, -7.266], [-3.066, 3.55, -7.235], [-6.164, -1.778, -7.235], [-4.615, 0.904, -7.224], [-1.536, 0.883, -5.36], [-6.156, -1.777, -5.344], [-7.691, 0.883, -5.361], [-3.072, 3.551, -5.344], [-4.614, 0.895, -5.338], [-7.693, -0.889, -4.728], [-4.614, -0.888, -4.726], [-6.157, 1.775, -4.725], [-1.535, 4.438, -4.728], [-3.071, 1.775, -4.725], [-7.69, -0.888, -2.836], [-4.614, -0.888, -2.836], [-6.152, 1.776, -2.836], [-1.538, 4.44, -2.836], [-3.076, 1.776, -2.836], [-6.152, 0.0, -2.205], [-3.076, 0.0, -2.205], [-4.614, 2.664, -2.205], [0.0, 0.0, -2.205], [-1.538, 2.664, -2.205], [-6.152, 0.0, -0.312], [-3.076, 0.0, -0.312], [-4.614, 2.664, -0.312], [0.0, 0.0, -0.312], [-1.538, 2.664, -0.312], [-7.69, -0.888, 0.312], [-4.614, -0.888, 0.312], [-6.152, 1.776, 0.312], [-1.538, 4.44, 0.312], [-3.076, 1.776, 0.312], [-7.69, -0.888, 2.199], [-4.614, -0.888, 2.199], [-6.152, 1.776, 2.199], [-1.538, 4.44, 2.199], [-3.076, 1.776, 2.199], [-1.538, 0.888, 2.83], [-6.152, -1.776, 2.83], [-7.69, 0.888, 2.83], [-3.076, 3.552, 2.83], [-4.614, 0.888, 2.83], [-1.538, 0.885, 4.734], [-6.151, -1.769, 4.732], [-7.693, 0.89, 4.733], [-3.074, 3.55, 4.735], [-4.61, 0.892, 4.731], [-7.695, -0.886, 5.347], [-4.608, -0.884, 5.344], [-6.153, 1.781, 5.332], [-1.542, 4.438, 5.354], [-3.07, 1.774, 5.35], [-6.153, 1.783, 7.221], [-4.604, -0.885, 7.246], [-3.065, 1.772, 7.258], [-0.011, 1.776, 7.253], [-1.545, 4.439, 7.266], [-6.153, 0.013, 7.816], [-4.61, 2.652, 7.842], [-7.689, 2.652, 7.861], [-3.071, 0.009, 7.894], [-1.546, 2.674, 7.894], [-6.158, 0.017, 9.714], [-4.606, 2.644, 9.726], [-7.686, 2.648, 9.766], [-1.533, 2.684, 9.846], [-3.091, 0.013, 9.849], [-4.653, -0.919, 10.22], [-7.667, -0.9, 10.224], [-6.121, 1.76, 10.447], [-3.092, 1.816, 10.506], [-1.53, 4.484, 10.521], [-4.864, -1.064, 11.782], [-7.535, -0.934, 11.808], [-3.705, 0.263, 13.004], [-1.307, 2.86, 12.996], [-6.383, 2.932, 13.125], [-5.063, -1.044, 14.249], [-5.058, 1.568, 14.254], [0.027, 4.22, 14.253], [-2.511, 4.233, 14.278], [0.016, 1.618, 14.267], [-2.522, 1.587, 14.303], [-3.8, 2.919, 15.592], [-1.232, 0.25, 15.593], [-6.36, 0.255, 15.579], [0.044, 4.242, 16.88], [-5.075, -1.07, 16.878], [-2.514, 1.587, 16.882], [-2.513, 4.249, 16.881], [0.043, 1.593, 16.881], [-5.076, 1.581, 16.879], [-3.793, 0.251, 18.176], [-1.231, 2.919, 18.182], [-6.359, 2.915, 18.168], [0.05, 1.581, 19.486], [-5.079, 1.581, 19.474], [-2.509, 4.261, 19.484], [-2.51, 1.581, 19.489], [0.048, 4.262, 19.483], [-5.076, -1.086, 19.474]]}, "structure_relaxed_in_r2scan": {"lattice_angstrom": [[0.0, 5.327, 0.0], [-7.689, -2.664, 0.0], [3.394, -0.846, 35.752]], "species": ["Y", "Y", "Y", "H", "H", "H", "H", "H", "H", "Y", "Y", "Y", "C", "C", "C", "C", "C", "Si", "Si", "Si", "Si", "Si", "C", "C", "C", "C", "C", "Si", "Si", "Si", "Si", "Si", "C", "C", "C", "C", "C", "Si", "Si", "Si", "Si", "Si", "C", "C", "C", "C", "C", "Si", "Si", "Si", "Si", "Si", "C", "C", "C", "C", "C", "Si", "Si", "Si", "Si", "Si", "C", "C", "C", "C", "C", "Si", "Si", "Si", "Si", "Si", "C", "C", "C", "C", "C", "Si", "Si", "Si", "Si", "Si", "C", "C", "C", "C", "C", "Si", "Si", "Si", "Si", "Si", "C", "C", "C", "C", "C", "Si", "Si", "Si", "Si", "Si", "H", "H", "Y", "Y", "Y", "H", "H", "H", "H", "H", "H", "Y", "Y", "Y", "H", "H", "H", "H", "H", "H", "Y", "Y", "Y", "H", "H", "H", "H", "H", "H"], "cartesian_positions_angstrom": [[-7.164, -1.552, -14.971], [-2.06, 3.774, -14.966], [-4.615, 1.149, -14.932], [-0.772, -0.256, -13.638], [-0.766, 2.406, -13.641], [-5.948, -0.163, -13.614], [-3.273, -0.162, -13.616], [-3.294, 2.454, -13.505], [-5.934, 2.457, -13.509], [-4.611, -1.376, -12.343], [-7.315, 1.019, -12.232], [-1.906, 1.016, -12.224], [-0.027, 5.315, -10.476], [-1.512, 2.652, -10.475], [-3.119, -0.007, -10.429], [-6.112, -0.007, -10.428], [-4.615, 2.706, -10.333], [-1.569, 4.412, -9.814], [-7.66, -0.915, -9.814], [-6.117, 1.8, -9.772], [-3.114, 1.8, -9.772], [-4.616, -0.85, -9.671], [-1.542, 4.432, -7.897], [-7.688, -0.896, -7.897], [-6.162, 1.776, -7.874], [-3.068, 1.776, -7.874], [-4.615, -0.878, -7.816], [-0.006, 3.544, -7.261], [-1.534, 0.88, -7.261], [-3.068, 3.551, -7.237], [-6.163, -1.777, -7.237], [-4.615, 0.902, -7.23], [-1.537, 0.884, -5.356], [-6.156, -1.776, -5.344], [-7.692, 0.884, -5.356], [-3.073, 3.551, -5.344], [-4.614, 0.896, -5.339], [-7.693, -0.889, -4.727], [-4.614, -0.887, -4.727], [-6.156, 1.776, -4.725], [-1.536, 4.439, -4.727], [-3.072, 1.776, -4.725], [-7.69, -0.888, -2.836], [-4.614, -0.888, -2.836], [-6.152, 1.776, -2.836], [-1.538, 4.44, -2.836], [-3.076, 1.776, -2.836], [-6.152, 0.0, -2.205], [-3.076, 0.0, -2.205], [-4.614, 2.664, -2.205], [0.0, 0.0, -2.205], [-1.538, 2.664, -2.205], [-6.152, 0.0, -0.312], [-3.076, 0.0, -0.312], [-4.614, 2.664, -0.312], [0.0, 0.0, -0.312], [-1.538, 2.664, -0.312], [-7.69, -0.888, 0.312], [-4.614, -0.888, 0.312], [-6.152, 1.776, 0.312], [-1.538, 4.44, 0.312], [-3.076, 1.776, 0.312], [-7.69, -0.888, 2.199], [-4.614, -0.888, 2.199], [-6.152, 1.776, 2.199], [-1.538, 4.44, 2.199], [-3.076, 1.776, 2.199], [-1.538, 0.888, 2.83], [-6.152, -1.776, 2.83], [-7.69, 0.888, 2.83], [-3.076, 3.552, 2.83], [-4.614, 0.888, 2.83], [-1.541, 0.88, 4.726], [-6.155, -1.778, 4.726], [-7.696, 0.884, 4.727], [-3.079, 3.544, 4.728], [-4.616, 0.884, 4.726], [-7.696, -0.894, 5.344], [-4.614, -0.892, 5.344], [-6.156, 1.773, 5.339], [-1.545, 4.433, 5.35], [-3.076, 1.768, 5.348], [-6.159, 1.771, 7.225], [-4.615, -0.896, 7.236], [-3.075, 1.763, 7.242], [-0.012, 1.766, 7.237], [-1.551, 4.43, 7.249], [-6.16, -0.0, 7.831], [-4.615, 2.642, 7.856], [-7.698, 2.644, 7.867], [-3.081, -0.004, 7.886], [-1.549, 2.659, 7.879], [-6.162, -0.009, 9.72], [-4.608, 2.629, 9.738], [-7.703, 2.634, 9.764], [-1.536, 2.655, 9.795], [-3.099, -0.01, 9.816], [-4.653, -0.936, 10.236], [-7.681, -0.918, 10.243], [-6.14, 1.746, 10.479], [-3.075, 1.79, 10.514], [-1.553, 4.445, 10.518], [-4.85, -1.033, 11.79], [-7.548, -0.911, 11.807], [-3.674, 0.314, 13.061], [-1.299, 2.928, 13.08], [-6.336, 2.959, 13.162], [-5.027, -1.02, 14.295], [-5.04, 1.596, 14.293], [0.055, 4.259, 14.293], [-2.496, 4.285, 14.312], [0.042, 1.637, 14.297], [-2.496, 1.624, 14.348], [-3.782, 2.948, 15.654], [-1.216, 0.284, 15.658], [-6.338, 0.284, 15.633], [0.063, 4.266, 16.929], [-5.065, -1.048, 16.928], [-2.498, 1.612, 16.933], [-2.495, 4.276, 16.947], [0.064, 1.618, 16.945], [-5.062, 1.606, 16.939], [-3.78, 0.274, 18.227], [-1.217, 2.945, 18.239], [-6.346, 2.938, 18.219], [0.062, 1.598, 19.514], [-5.07, 1.599, 19.51], [-2.497, 4.288, 19.522], [-2.498, 1.598, 19.526], [0.064, 4.288, 19.531], [-5.064, -1.066, 19.523]]}}], "notes_on_the_results": {"notes": ["the search could add or remove atoms at the chemical potentials given, as if from a reservoir, and the interface energy includes what that gained; had the two crystals been their only source, with pure elements left over, the same cells would give 1.95 J/m², or less if those elements reacted in turn"]}, "run_times": ["structure search with the learned potential PET-MAD, 2 runs (108 to 131 atoms): 772 to 804 s each on 16 vCPUs (AMD EPYC).", "r²SCAN relaxation in our DFT code (131 atoms): 136 s on 16 vCPUs (AMD EPYC).", "r²SCAN single point in our DFT code (131 atoms): 335 s on 16 vCPUs (Intel Xeon)."]}